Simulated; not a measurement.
{"formula": "NpRu2Si2", "space_group": "I4/mmm", "property": "Mössbauer parameters", "of": {"nucleus": "99Ru"}, "method": {"name": "r²SCAN", "program": "dft", "known_error": "In our tests its isomer shifts missed 11 measured ones by 0.06 mm/s on average, of a range of 1.9."}, "notes": ["The parameters are for atoms at rest. Velocities are for the γ ray of 89.4 keV. The coupling is eQVzz, for the excited level's tabulated quadrupole moment Q of +231 mb (Stone, IAEA, INDC(NDS)-0833, 2021).", "The hyperfine field rests on the calculated magnetic order, leaves out its orbital and dipolar parts, which can be as large, and isn't given as a value. In our tests on two oxides, with parallel spins, it was 0.9 and 2.9 times the measured one.", "The isomer shift is against Ru metal, from the density at the nucleus by a straight line that is fitted to the measured shifts of 11 sites. Four of those are complex ions, which we calculated in salts of our own choice. We haven't compared this nucleus's calculated couplings with measured ones.", "Spin–orbit coupling is left out, which can move the gradients at and beside Np. In our tests it moved some heavy elements' by next to nothing, and Bi's in Bi₂Se₃ by over half.", "The gradients are those of the magnetic state, whose order, uneven filling of the orbitals or slight distortion can give a site a gradient or an asymmetry that the structure's symmetry forbids.", "The remaining notes are on the crystal's structure and ground state.", "A partly filled 5f shell has several states in r²SCAN, and a calculation can end in one that is up to 0.1 eV per atom above the lowest, with another gap and another ranking of the magnetic orders. In our tests, r²SCAN's volumes for metals with moments on uranium, plutonium or americium ran from 6% too small to 15% too large.", "The ground state's moments on neptunium are the spins alone, without the orbital moments that spin–orbit coupling brings. The real moments on neptunium, and their order, may be quite different, and in many such metals they vanish.", "DFT can miss strong correlation in the 5f bands of neptunium, so the real states at the Fermi level may be quite different.", "r²SCAN can give a metal moments that are too large, or that the real one lacks, and can choose the wrong order."], "values": {"sites": {"Ru": {"isomer_shift_mm_per_s": -0.26, "quadrupole_coupling_mm_per_s": 0.31, "Vzz_1e21_V_per_m2": 4.03, "asymmetry": 0.03, "Vzz_axis": "along c", "contact_hyperfine_field_T": null}}}, "structure": {"cell": {"a": 4.18, "c": 9.624}, "sites": [["Np", "2a", 0, 0, 0], ["Ru", "4d", 0, 0.5, 0.25], ["Si", "4e", 0, 0, 0.3673]], "relaxed_in": "r²SCAN", "starting_structure": "a measured one from the Crystallography Open Database"}, "ground_state": {"method": "r²SCAN", "program": "dft", "energy_above_hull_meV_per_atom": 0, "magnetic_order": "antiferromagnetic"}, "notes_on_the_results": {"notes": ["At Ru the calculation gives a contact hyperfine field of zero.", "By Löwdin's projections, Ru's d orbitals hold 7.49 electrons, and dxy + dx²−y² − (dxz + dyz)/2 − dz² is −0.15, with z along the axis of Vzz. These counts move charge from anions to cations, so they compare only between sites with like neighbours, and to about 0.03 electron. A positive imbalance makes Vzz more positive, but uneven p orbitals, which aren't counted, often outweigh it."]}, "run_times": {"this_property": ["r²SCAN single point with electric field gradients, 2 runs (10 atoms, spin-polarised): 2.1 min (2,400 k-points) and 2.3 min (11×11×11 k-mesh) on 16 vCPUs.", "r²SCAN single point (10 atoms, 576 k-points, spin-polarised): 53 s on 16 vCPUs (AMD EPYC).", "Together these used 83 vCPU-minutes."]}}